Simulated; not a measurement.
{"formula": "Li2MoO4", "space_group": "R-3", "property": "relaxed structure and ground state", "method": {"name": "vdW-DF-cx", "program": "VASP 6.6.1", "in_general": "The crystal is relaxed with density functional theory in VASP, a plane-wave PAW code, using vdW-DF-cx, a nonlocal van der Waals functional, with spin. DFT starts from a learned potential's guess (PET-MAD or PET-OMat) where that lies near the starting structure, and from the starting structure too where the guess goes far. A few collinear magnetic orders are tried wherever a moment survives, and the relaxation keeps the starting symmetry unless such an order lowers it. All this is at 0 K, for perfectly ordered crystals, without zero-point energy, spin–orbit coupling or a Hubbard U. VASP gives the energies, forces and stresses, and our own optimiser moves the atoms and the cell, with the stress corrected for the finite cutoff."}, "structure": {"cell": {"a": 14.429, "c": 9.636}, "sites": [["Li", "18f", 0.0196, 0.2119, 0.4144], ["Li", "18f", 0.0228, 0.2134, 0.0847], ["Mo", "18f", 0.0193, 0.2149, 0.7496], ["O", "18f", 0.0018, 0.3279, 0.7487], ["O", "18f", 0.0873, 0.2135, 0.5966], ["O", "18f", 0.0886, 0.2143, 0.9021], ["O", "18f", 0.0994, 0.2095, 0.25]], "relaxed_in": "vdW-DF-cx", "starting_structure": "a measured one from the Crystallography Open Database", "before_relaxation": {"space_group": "R-3", "cell": {"a": 14.318, "c": 9.576}, "sites": [["Li", "18f", 0.0194, 0.2117, 0.4139], ["Li", "18f", 0.0242, 0.2136, 0.0851], ["Mo", "18f", 0.0193, 0.2151, 0.7494], ["O", "18f", 0.0019, 0.3283, 0.7487], ["O", "18f", 0.0875, 0.2138, 0.5965], ["O", "18f", 0.0889, 0.2145, 0.9019], ["O", "18f", 0.0996, 0.2098, 0.2502]]}}, "values": {"volume_Å3_per_atom": 13.79, "density_g_per_cm3": 2.99, "formation_energy_eV_per_atom": -2.217, "band_gap_eV": 4.41, "least_direct_gap_eV": 4.45, "magnetic_order": "none"}, "measured": ["Measured at 150 K: a = 14.318 Å and c = 9.576 Å (Yip et al., Dalton Transactions, 2009; COD 7024042). The relaxed volume is 2.2% larger. In the measured cell, the relaxed fractional coordinates put every atom within 0.02 Å of its measured place."], "notes_on_the_results": {"notes": ["Relaxed Li₂MoO₄: space group R-3, 42 atoms in the primitive cell, 13.79 Å³ per atom, 2.99 g/cm³", "Neighbours: Li1 and Li2 have 4 O at 1.96 to 2.00 Å [LiO₄ tetrahedron, angles 100 to 116°]. Mo has 4 O (2 at 1.77 and 2 at 1.78 Å) [MoO₄ tetrahedron]. O1, O2, O3 and O4 have 1 Mo at 1.77 to 1.78 Å and 2 Li at 1.96 to 2.00 Å. The shortest Li–Li distance is 3.18 Å and Li–Mo 3.23 Å.", "Formation energy: −2.217 eV per atom, from bcc Li (space group Im-3m), bcc Mo (space group Im-3m) and O₂ molecules.", "Magnetism: no moments survive from a start with parallel spins.", "Band gap (vdW-DF-cx): 4.41 eV, indirect, from Γ to a point near k = (0.04, 0.96, 0). The least direct gap is 4.45 eV, at a point near k = (0, 0.86, 0.03). Here k is in the reciprocal axes of the conventional cell."]}, "run_times": {"this_calculation": ["The learned potential PET-MAD, first guess at the structure, which DFT may not use (42 atoms): 11 s on 4 vCPUs (AMD EPYC).", "VASP, vdW-DF-cx single point, 2 runs (42 atoms): 3.5 min (2×2×2 k-mesh, spin-polarised, light settings) and 5.7 min (32 k-points) on 32 vCPUs (AMD EPYC).", "The learned potential PET-OMat, finite-difference Hessian to precondition DFT's relaxation (42 atoms): 13 s on 4 vCPUs (AMD EPYC).", "VASP, vdW-DF-cx relaxation (42 atoms, 2×2×2 k-mesh, 3 steps): 6.0 min on 32 vCPUs (AMD EPYC).", "VASP, vdW-DF-cx single point with band energies (42 atoms, 3×3×3 k-mesh, bands at 109 k-points): 22 min on 32 vCPUs (AMD EPYC).", "Together these used 20 vCPU-hours."]}}